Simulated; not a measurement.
{"formula": "Ba3MnHf2O9", "space_group": "P-3m1", "property": "infrared spectrum", "method": {"name": "r²SCAN+U (U = 1.7 eV on Mn), from the harmonic vibrations at Γ and the Born charges, with those charges from Berry phases, and with the electronic permittivity in HSE06", "program": "dft", "known_error": "In our tests of r²SCAN on 200 measured infrared and Raman lines of 41 crystals, half of the frequencies were within 1.6% and nine in ten within 7%, soft ones worst, but no intensity was compared with a measurement; none of those tests was on a magnet."}, "notes": ["By symmetry, the optical modes are 4A1g + 5Eg, seen in Raman spectra alone; 7A2u + 9Eu, seen in infrared spectra alone; and 2A1u + A2g, seen in neither.", "Only a few kinds of bond are examined in naming a mode's motion, so it may also stretch others.", "The magnetic order has less symmetry than the atoms, and the modes are averaged over its domains, so any splitting that it causes is left out.", "The lines are at their harmonic, transverse frequencies. Stability away from Γ wasn't calculated. Intensities are areas, averaged over directions and for a mole of the formula as it's written. A relative one has the largest as 100, and is null where symmetry forbids the line. Brackets give the direction of the field that is absorbed. Only the main shares of the kinetic energy are given.", "The values leave out spin–orbit coupling.", "The remaining notes are on the crystal's structure and ground state.", "In our tests on oxides, the gap in r²SCAN with a U missed measured ones by 0.5 eV on average, and was about as often too wide as too narrow.", "r²SCAN+U can choose the wrong magnetic order, or give one to a crystal that really has none."], "caution": "Some of these results are doubtful; see the notes after them.", "structure": {"cell": {"a": 5.765, "c": 7.068}, "sites": [["Ba", "1a", 0, 0, 0], ["Ba", "2d", "1/3", "2/3", 0.3369], ["Mn", "1b", 0, 0, 0.5], ["Hf", "2d", "1/3", "2/3", 0.8252], ["O", "3e", 0.5, 0, 0], ["O", "6i", 0.1597, 0.8403, 0.6581]], "relaxed_in": "r²SCAN+U (U = 1.7 eV on Mn)", "starting_structure": "a calculated one from the Alexandria database"}, "values": {"infrared_active_lines": 16, "strongest_line_cm-1": 219, "its_intensity_km_per_mol": 6627, "total_intensity_km_per_mol": 19445, "highest_polar_longitudinal_frequency_cm-1": 797, "lines": [{"frequency_cm-1": 102, "symmetry": "A2u (∥ c)", "relative_intensity": 0, "raman_active": false, "kinetic_energy": "Ba 90%"}, {"frequency_cm-1": 108, "symmetry": "Eg", "relative_intensity": null, "raman_active": true, "kinetic_energy": "Ba 87%"}, {"frequency_cm-1": 109, "symmetry": "A1g", "relative_intensity": null, "raman_active": true, "kinetic_energy": "Ba 83%, Hf 17%"}, {"frequency_cm-1": 115, "symmetry": "Eu (⊥ c)", "relative_intensity": 0, "raman_active": false, "kinetic_energy": "Ba 91%"}, {"frequency_cm-1": 138, "symmetry": "Eu (⊥ c)", "relative_intensity": 4, "raman_active": false, "kinetic_energy": "Ba 61%, Hf 28%"}, {"frequency_cm-1": 142, "symmetry": "A2u (∥ c)", "relative_intensity": 2, "raman_active": false, "kinetic_energy": "Ba 63%, Hf 24%"}, {"frequency_cm-1": 175, "symmetry": "Eg", "relative_intensity": null, "raman_active": true, "kinetic_energy": "Hf 52%, O 37%"}, {"frequency_cm-1": 187, "symmetry": "Eu (⊥ c)", "relative_intensity": 0, "raman_active": false, "kinetic_energy": "O 83%"}, {"frequency_cm-1": 188, "symmetry": "A1u", "relative_intensity": null, "raman_active": false, "kinetic_energy": "O 100%"}, {"frequency_cm-1": 194, "symmetry": "A2g", "relative_intensity": null, "raman_active": false, "kinetic_energy": "O 100%"}, {"frequency_cm-1": 215, "symmetry": "A2u (∥ c)", "relative_intensity": 44, "raman_active": false, "kinetic_energy": "O 61%, Hf 28%"}, {"frequency_cm-1": 216, "symmetry": "A1g", "relative_intensity": null, "raman_active": true, "kinetic_energy": "Hf 80%, Ba 17%"}, {"frequency_cm-1": 219, "symmetry": "Eu (⊥ c)", "relative_intensity": 100, "raman_active": false, "kinetic_energy": "O 68%, Hf 26%"}, {"frequency_cm-1": 235, "symmetry": "Eg", "relative_intensity": null, "raman_active": true, "kinetic_energy": "O 62%, Hf 36%"}, {"frequency_cm-1": 285, "symmetry": "Eu (⊥ c)", "relative_intensity": 0, "raman_active": false, "kinetic_energy": "O 99%"}, {"frequency_cm-1": 290, "symmetry": "A1u", "relative_intensity": null, "raman_active": false, "kinetic_energy": "O 100%"}, {"frequency_cm-1": 326, "symmetry": "A2u (∥ c)", "relative_intensity": 25, "raman_active": false, "kinetic_energy": "Mn 56%, O 43%"}, {"frequency_cm-1": 352, "symmetry": "Eu (⊥ c)", "relative_intensity": 30, "raman_active": false, "kinetic_energy": "O 61%, Mn 39%"}, {"frequency_cm-1": 390, "symmetry": "Eg", "relative_intensity": null, "raman_active": true, "kinetic_energy": "O 100%"}, {"frequency_cm-1": 394, "symmetry": "Eu (⊥ c)", "relative_intensity": 15, "raman_active": false, "kinetic_energy": "O 65%, Mn 34%"}, {"frequency_cm-1": 423, "symmetry": "A1g", "relative_intensity": null, "raman_active": true, "kinetic_energy": "O 98%"}, {"frequency_cm-1": 444, "symmetry": "A2u (∥ c)", "relative_intensity": 1, "raman_active": false, "kinetic_energy": "O 75%, Mn 23%"}, {"frequency_cm-1": 487, "symmetry": "Eu (⊥ c)", "relative_intensity": 38, "raman_active": false, "kinetic_energy": "O 100%", "motion": "stretches Hf–O and Mn–O"}, {"frequency_cm-1": 495, "symmetry": "A2u (∥ c)", "relative_intensity": 24, "raman_active": false, "kinetic_energy": "O 100%", "motion": "stretches Hf–O"}, {"frequency_cm-1": 505, "symmetry": "Eg", "relative_intensity": null, "raman_active": true, "kinetic_energy": "O 100%", "motion": "stretches Hf–O and Mn–O"}, {"frequency_cm-1": 561, "symmetry": "Eu (⊥ c)", "relative_intensity": 7, "raman_active": false, "kinetic_energy": "O 100%", "motion": "stretches Hf–O"}, {"frequency_cm-1": 709, "symmetry": "A1g", "relative_intensity": null, "raman_active": true, "kinetic_energy": "O 99%", "motion": "stretches Hf–O and Mn–O"}, {"frequency_cm-1": 790, "symmetry": "A2u (∥ c)", "relative_intensity": 1, "raman_active": false, "kinetic_energy": "O 98%", "motion": "stretches Hf–O"}]}, "ground_state": {"method": "r²SCAN+U", "program": "dft", "energy_above_hull_meV_per_atom": 33, "magnetic_order": "antiferromagnetic"}, "notes_on_the_results": {"notes": ["Those differ slightly, which adds to the error of any difference between the runs, and can by itself fail a check.", "The field's k-mesh was a little too coarse. So HSE06's response is corrected by half of the change that PBEsol+U shows from that mesh to a converged one, since HSE06's electronic permittivity changed by about that share in our tests. Uncorrected, the mean electronic permittivity is 4.82. In our tests HSE06's electronic permittivity was 5% below the measured one in MnO, and 7 to 25% below PBEsol+U's in four oxides.", "The Born charges, as means over directions and each element's atoms, are 2.74 for Ba, 4.59 for Mn, 6.39 for Hf and −2.84 for O. A line's dipole needn't follow from the mean Born charges, since their principal values run from −5.00 to −1.75 for O."]}, "run_times": {"this_property": ["r²SCAN+U finite-difference Γ-point phonons with their ground state (30 atoms, 36 k-points, spin-polarised): 22 min on 16 vCPUs (Intel Xeon).", "r²SCAN+U single point with Berry-phase polarisation, 28 runs (30 atoms, 60 k-points, spin-polarised): 23 to 94 s each on 16 vCPUs, summing to 21 min.", "HSE06 single point (30 atoms, 12 k-points, spin-polarised): 37 s on 16 vCPUs (AMD EPYC).", "HSE06 DFPT permittivity and Born charges with their ground state (30 atoms, 12 k-points, spin-polarised): 21 min on 32 vCPUs (AMD EPYC).", "PBEsol+U single point (30 atoms, 24 k-points, spin-polarised): 41 s on 4 vCPUs (AMD EPYC).", "PBEsol+U single point (30 atoms, 96 k-points, spin-polarised): 35 s on 16 vCPUs (AMD EPYC).", "PBEsol+U single point with band energies, 3 runs (30 atoms, 96 k-points, spin-polarised): from 25 s (bands at 10 k-points) to 47 s (bands at 72 k-points) on 16 vCPUs (AMD EPYC), summing to 1.7 min.", "PBEsol+U DFPT permittivity and Born charges with their ground state (30 atoms, 12 k-points, spin-polarised): 3.1 min on 16 vCPUs (AMD EPYC).", "PBEsol+U DFPT permittivity and Born charges with their ground state (30 atoms, 36 k-points, further k-points of its own for the field's response, spin-polarised): 6.0 min on 16 vCPUs (AMD EPYC).", "Together these used 26 vCPU-hours."]}}